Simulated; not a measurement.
{"formula": "InF", "space_group": "Aem2", "property": "band gap", "method": {"name": "HSE06, without phonons or spin–orbit coupling, but for the values that name the coupling", "program": "dft", "known_error": "In our tests on 31 oxides and halides of Zn, Cd, Ga, In, Ge, Sn or Sb, HSE06's gap was nearly always narrower than the measured one, by 0.55 eV on average."}, "notes": ["HSE06's band edges were sought on its k-mesh, at points where the ground state's bands lie at or near their edges, and where its own levels pointed to a narrower gap. So a place that symmetry doesn't fix is usually taken from those bands, and is only rough.", "Coordinates of k are in the reciprocal axes of the conventional cell."], "caution": "The crystal's structure or ground state is in some doubt; see the notes after the results.", "structure": {"cell": {"a": 6.069, "b": 4.918, "c": 5.102}, "sites": [["In", "4c", 0.2359, 0.25, 0], ["F", "4c", 0.3924, 0.25, 0.4241]], "relaxed_in": "r²SCAN+rVV10", "starting_structure": "a calculated one from the Alexandria database"}, "values": {"band_gap_eV": 1.59, "gap_type": "indirect", "valence_top_at": "zone-boundary point k = (0.5, 0, 1)", "conduction_bottom_at": "near k = (0.5, 0.39, 0.4)", "least_direct_gap_eV": 2.18, "least_direct_gap_at": "zone-boundary point k = (0.5, 0, 1)", "band_gap_with_spin_orbit_eV": 1.56}, "ground_state": {"method": "r²SCAN+rVV10", "program": "dft", "energy_above_hull_meV_per_atom": 73, "band_gap_eV": 1.35, "magnetic_order": "none"}, "notes_on_the_results": {"notes": ["The gap with spin–orbit coupling is HSE06's, less the 0.03 eV that the coupling takes from the gap in r²SCAN on this structure.", "The remaining notes are on the crystal's structure and ground state.", "Another structure of this formula, one built by analogy with a form of TlF, in space group Pbcm, lies 37 meV per atom below the crystal."]}, "run_times": {"this_property": ["HSE06 single point with band energies (4 atoms, 216 k-points, bands at 5 k-points): 13 s on 16 vCPUs (AMD EPYC).", "r²SCAN single point, 2 runs (4 atoms): 5 s (128 k-points) and 7 s (480 k-points) on 4 vCPUs (AMD EPYC).", "r²SCAN single point with band energies, 3 runs (4 atoms, 128 k-points): from 6 s (bands at 45 k-points) to 11 s (bands at 147 k-points) on 4 vCPUs (AMD EPYC), summing to 24 s.", "r²SCAN+SOC single point with band energies (4 atoms, 128 k-points, with a search for the band edges over many further k-points): 17 s on 4 vCPUs (AMD EPYC).", "Together these used 7.0 vCPU-minutes.", "Of these, the runs added for a study of the band edges with spin–orbit coupling (methods run: r²SCAN, r²SCAN+SOC) used 3.5 vCPU-minutes.", "A calculation may also rest on runs that weren't added for it."]}}